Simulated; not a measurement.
{"formula": "Rh5Zn", "space_group": "Cmmm", "property": "Bader charges", "method": {"name": "r²SCAN, with Bader's analysis of the density", "program": "our DFT code", "known_error": "In our tests on over 100 crystals, our DFT code's and VASP's mean charges of an element differed by 0.01 e in the median, and by about 0.3 e at most, in perchlorates, where our DFT code's match a calculation with all the electrons."}, "notes": ["Sites are numbered by element in the order of the structure's list, and are given only where an element's atoms differ by 0.05 e or more.", "A Bader charge is not an oxidation state: in a salt it's usually smaller, and in an alloy it also counts how the atoms share the space.", "Our own script averages the atoms' charges, and gives any maximum of the density on a bond between two like atoms of a non-metal or metalloid to those atoms.", "Electrons between the atoms, as in an electride, count as an atom's unless the density has a maximum there."], "caution": "The crystal's structure or ground state is in some doubt; see the notes after the results.", "structure": {"cell": {"a": 3.796, "b": 11.463, "c": 3.779}, "sites": [["Rh", "2a", 0, 0, 0], ["Rh", "4i", 0, 0.334, 0], ["Rh", "4j", 0, 0.1694, 0.5], ["Zn", "2c", 0.5, 0, 0.5]], "relaxed_in": "r²SCAN", "starting_structure": "a calculated one from the Alexandria database"}, "values": {"mean_charges_e": {"Rh": -0.1, "Zn": 0.52}, "charges_of_unlike_sites_e": {"Rh1": -0.17, "Rh2": -0.11, "Rh3": -0.07}, "mean_basin_volumes_Å3": {"Rh": 14.4, "Zn": 10.3}}, "ground_state": {"method": "r²SCAN", "program": "our DFT code", "energy_above_hull_meV_per_atom": 59, "magnetic_order": "ferromagnetic", "kind_of_order_is_decided_in_this_method": false}, "notes_on_the_results": {"notes": ["The remaining notes are on the crystal's structure and ground state.", "The magnetic order is undecided, since the lowest states are too close to rank with confidence. DFT often gives a metal weak moments that the real one lacks, so this one's may not be real."]}, "run_times": {"this_property": ["Our DFT code, r²SCAN single point with Bader charges (6 atoms, 972 k-points, spin-polarised): 1.9 min on 4 vCPUs (Intel Xeon)."]}}